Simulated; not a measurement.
{"formula": "ScCo2RhC", "space_group": "P4/mmm", "property": "altermagnetism and spin splitting", "method": {"name": "r²SCAN", "program": "The DFT code and BoltzTraP2 26.3.1", "known_error": "Its classing of a given order agreed with a second analysis for all 137 antiferromagnets in our tests, and r²SCAN overstated the largest splitting by 40% in the one metal that we set against photoemission (Yang et al., arXiv:2405.12575)."}, "notes": ["In the calculated order, spins are opposed in all of the Co–Co pairs at 2.70 Å and in none at 3.82 Å. The real crystal's pattern can be another.", "The remaining notes are on the crystal's structure and ground state.", "r²SCAN puts the magnetic metals Cr, Fe and Co too low in energy beside many of their compounds, so one that has been made can seem unstable, most of all where that element is among its competing phases.", "r²SCAN can give a metal moments that are too large, or that the real one lacks, and can choose the wrong order."], "caution": "Some of these results are doubtful; see the notes after them.", "structure": {"cell": {"a": 3.823, "c": 4.125}, "sites": [["Sc", "1a", 0, 0, 0], ["Co", "2e", 0, 0.5, 0.5], ["Rh", "1c", 0.5, 0.5, 0], ["C", "1d", 0.5, 0.5, 0.5]], "relaxed_in": "r²SCAN", "starting_structure": "a calculated one from the Alexandria database"}, "values": {"is_altermagnet": true, "largest_spin_moment_within_a_sphere_μB": 1.26, "wave_type": "d", "mean_splitting_in_the_top_1_eV_of_filled_states_eV": 0.261, "mean_splitting_in_the_bottom_1_eV_of_empty_states_eV": 0.37, "largest_splitting_in_those_filled_states_eV": 1.153, "largest_spin_polarisation_of_a_current_percent": 32, "is_clearly_below_other_sorts_of_order": false, "best_other_order_less_best_altermagnet_meV_per_magnetic_atom": 3.6}, "ground_state": {"method": "r²SCAN", "program": "dft", "energy_above_hull_meV_per_atom": 150, "magnetic_order": "antiferromagnetic"}, "notes_on_the_results": {"notes": ["Those differ slightly, which adds to the error of any difference between the runs, and can by itself fail a check.", "It is an altermagnet, of d-wave type. No translation or inversion takes one spin's atoms to the other's, but a fourfold rotation does. So the two spins' bands are split, with a sign that changes across two surfaces through Γ. Of the orders that were searched, the best that isn't an altermagnet lies within 4 meV per Co of it, which is too close to rank. An order that alternates from cell to cell is no altermagnet. For each of the 5 distinct ways to double the cell, the one that is most like this order was also run, with no atom moved from this order's own relaxed structure. The lowest of those, which alternates across the (110) planes, lies 14 meV per Co higher. The energy that is given for the best other order counts the lowest of the doubled cells too.", "The splittings leave out spin–orbit coupling, and are between each band and the same band of the other spin at its k-point. A mean splitting is over a mesh of 1,009 k-points that is skewed to keep off the planes where symmetry allows no splitting. The largest splitting found in the top 1 eV of the filled states is 1.15 eV, between −1.55 and −0.39 eV from the Fermi level, at a point near k = (0.47, 0, 0.12). Bands are paired in order of energy, which understates a splitting where they cross. By BoltzTraP2, at 300 K and with one relaxation time for both spins, a current is polarised by up to 32%, one way along [0 1 0] and the other way along [1 0 0]. Here k is in the reciprocal axes of the conventional cell."]}, "run_times": {"this_property": ["r²SCAN single point with band energies (5 atoms, 1,400 k-points, bands at 504 k-points, spin-polarised): 15 s on 16 vCPUs (AMD EPYC).", "BoltzTraP2, band interpolation and Boltzmann transport for one spin (5 atoms, 5 bands, 1,800 irreducible k-points): 32 s on 16 vCPUs (AMD EPYC).", "r²SCAN single point, 6 runs (spin-polarised): from 14 s (5 atoms, 864 k-points) to 58 s (10 atoms, 432 k-points) on 4 vCPUs (AMD EPYC), summing to 3.2 min.", "r²SCAN single point (10 atoms, 432 k-points, spin-polarised): 91 s on 16 vCPUs (AMD EPYC).", "Together these used 50 vCPU-minutes."]}}